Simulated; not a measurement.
{"material": "Ag(111) on TaN-ended TaN(11−21) (ε-TaN structure)", "family": "metal films on conducting carbides and nitrides", "design": {"metal": "Ag(111)", "substrate": "epsilon-TaN(11-21):TaN"}, "interface": "Ag(111) on TaN-ended TaN(11−21) (ε-TaN structure)", "metal_structure": "fcc", "model": "A clean film on a clean face, at 0 K. It is strained to a common cell with at least six of its atoms to a layer, and never to a smaller one or a multiple of that, even where the two lattices match, so it usually meets the face at many different sites. The work of adhesion is the work to part them, or twice the metal's surface energy if that is less. The contact angle follows from it by the Young–Dupré equation.", "method": "r²SCAN+rVV10 with PAW at 450 eV, in the DFT code. The learned potential PET-MAD searched for the face's reconstruction and the film's placing, and DFT relaxed the lowest that it found, with the ceramic's lower half held and the film's outer layers rigid. There is no dipole correction. Each material's crystal and surface energy, and an insulator's band edges, were calculated once beforehand, and aren't among this design's timed runs.", "check_against_measurements": {"summary": "The work of adhesion was compared with published wetting, mostly read at second hand (Samsonov 1980, Xiao 1996, Nicholas 1998, Frage 2002, and others). Nearly all is of liquid drops, whose works were divided by 0.78, the median ratio of the liquids' measured tensions to the calculated surface energies. Only six pairs on these crystals were scored, too few for a verdict. Changes between Ag, Cu, Co and Ni on TiN were 0.89 J/m² off, against 1.68 for predicting none. The one change of substrate was 2.7 J/m² off, against a single doubtful angle for Co on ZrN, so the least change is supported only for a change of metal. On TiN and TiC, Ag, Cu, Co and Sn came out 0.5 to 1.2 J/m² too high. Pairs that reacted in the laboratory or were disputed were left out, though some are allowed here, such as Co on TiC. The angle was not scored, and the height is unchecked. Those six are all on the rock salt structure. Two that were found later, Cu on Mo₂C and Ag on Ti₂SnC, were missed by 0.1 and 0.2 J/m². The second was calculated to wet fully, so its value is just twice silver's surface energy. The other structures are unchecked, as are films of Sb, Bi and compounds.", "properties": {"work of adhesion": {"bar": "missed, with an error in a change of 1.30 J/m² where at most 0.45 was allowed, on 4 independent changes where 8 were needed", "least_change_taken_as_resolved": "1.5 J/m²"}}}, "warnings": ["This face's ending names its highest atoms, or an ionic crystal's highest cation, which needn't make up its whole outer plane."], "work_of_adhesion_J_per_m2": 1.99, "work_to_part_J_per_m2": 1.99, "work_to_part_before_sides_relax_J_per_m2": 2.26, "work_to_part_by_PET_MAD_J_per_m2": 1.47, "given_back_as_sides_relax_J_per_m2": {"film": 0.08, "ceramic": 0.19}, "contact_angle_degrees": 53, "metal_surface_energy_J_per_m2": 1.24, "ceramic_surface_energy_mean_of_both_faces_J_per_m2": 3.29, "first_layer_above_highest_ceramic_atom_angstrom": 2.38, "first_layer_to_nearest_ceramic_atom": {"Ag–Ta": {"least_angstrom": 2.78, "mean_angstrom": 2.93, "film_atoms": 10, "film_atoms_near_the_least": 10, "near_means_within_angstrom": 0.35}, "Ag–N": {"least_angstrom": 2.53, "mean_angstrom": 3.06, "film_atoms": 10, "film_atoms_near_the_least": 2, "near_means_within_angstrom": 0.35}}, "in_the_top_angstrom_of_a_cell_of_the_bare_face": "3 N and 3 Ta", "area_angstrom2": 70.0, "film_principal_strains": [0.0325, -0.0573], "angle_as_laid_between_film_shortest_in_plane_bond_and_face_shortest_repeat_degrees": 0.0, "k_mesh": [4, 2, 1], "crystals": ["TaN is indexed in P-62m, with a = 5.189 Å, c = 2.904 Å, as DFT relaxed it. It started from the Crystallography Open Database's entry 2106407, which PET-MAD relaxed first."], "structure_relaxed_by_PET_MAD": {"cell_angstrom": [[5.946, 0.0, 0.0], [-1.691, 11.772, 0.0], [0.0, 0.0, 29.62]], "elements": ["Ta", "Ta", "N", "N", "N", "N", "N", "N", "Ta", "Ta", "Ta", "Ta", "Ta", "Ta", "N", "N", "N", "N", "N", "N", "Ta", "Ta", "Ta", "Ta", "Ta", "Ta", "N", "N", "N", "N", "N", "N", "Ta", "Ta", "Ta", "Ta", "Ta", "Ta", "N", "N", "N", "N", "N", "N", "Ta", "Ta", "Ta", "Ta", "Ta", "Ta", "N", "N", "N", "N", "N", "N", "Ta", "Ta", "Ta", "Ta", "Ag", "Ag", "Ag", "Ag", "Ag", "Ag", "Ag", "Ag", "Ag", "Ag", "Ag", "Ag", "Ag", "Ag", "Ag", "Ag", "Ag", "Ag", "Ag", "Ag", "Ag", "Ag", "Ag", "Ag", "Ag", "Ag", "Ag", "Ag", "Ag", "Ag", "Ag", "Ag", "Ag", "Ag", "Ag", "Ag", "Ag", "Ag", "Ag", "Ag"], "positions_angstrom": [[4.178, 4.462, 6.257], [3.333, 10.348, 6.257], [1.261, 1.68, 6.33], [0.416, 7.566, 6.33], [4.218, 2.735, 5.5], [3.372, 8.621, 5.5], [3.668, 0.062, 6.574], [2.823, 5.948, 6.574], [5.208, 1.657, 6.729], [4.363, 7.543, 6.729], [0.792, 5.702, 6.825], [-0.053, 11.588, 6.825], [2.24, 2.652, 7.735], [1.394, 8.538, 7.735], [5.058, 5.81, 8.11], [4.213, 11.696, 8.11], [4.017, 1.968, 8.535], [3.172, 7.854, 8.535], [1.384, 4.321, 8.486], [0.539, 10.207, 8.486], [5.268, 3.783, 8.735], [4.422, 9.669, 8.735], [3.004, 5.746, 8.731], [2.158, 11.632, 8.731], [0.846, 0.976, 9.685], [0.0, 6.862, 9.685], [3.658, 4.23, 10.142], [2.821, 10.119, 10.16], [2.604, 0.353, 10.446], [1.762, 6.248, 10.456], [-0.014, 2.618, 10.453], [-0.851, 8.5, 10.466], [1.576, 4.085, 10.663], [0.737, 9.965, 10.67], [3.815, 2.139, 10.665], [2.981, 8.023, 10.68], [4.527, 5.219, 11.684], [3.686, 11.115, 11.701], [2.262, 2.618, 12.121], [1.439, 8.507, 12.154], [0.381, 4.559, 12.37], [-0.465, 10.428, 12.378], [4.441, 1.022, 12.368], [3.625, 6.9, 12.394], [0.15, 2.414, 12.598], [-0.675, 8.294, 12.62], [2.354, 0.499, 12.597], [1.537, 6.379, 12.619], [3.175, 3.649, 13.643], [2.333, 9.554, 13.687], [0.698, 0.837, 13.928], [-0.087, 6.724, 13.97], [4.931, 2.936, 14.319], [4.113, 8.82, 14.346], [2.232, 5.283, 14.322], [1.34, 11.194, 14.297], [0.13, 4.697, 14.466], [-0.756, 10.625, 14.484], [4.618, 0.786, 14.463], [3.844, 6.637, 14.487], [3.084, 11.11, 16.934], [3.021, 6.427, 17.127], [4.521, 8.747, 16.852], [0.102, 11.075, 17.115], [3.184, 1.701, 16.901], [4.586, 4.073, 16.894], [0.065, 6.401, 16.934], [1.536, 8.734, 16.598], [0.26, 1.684, 16.881], [1.631, 4.045, 16.919], [1.575, 10.445, 19.388], [1.575, 5.739, 19.408], [3.049, 8.114, 19.345], [4.502, 10.44, 19.394], [1.701, 1.043, 19.372], [3.138, 3.402, 19.324], [4.588, 5.746, 19.406], [0.099, 8.116, 19.256], [4.669, 1.038, 19.335], [0.153, 3.377, 19.327], [0.04, 9.772, 21.767], [0.122, 5.063, 21.767], [1.568, 7.418, 21.767], [3.014, 9.772, 21.767], [0.204, 0.354, 21.767], [1.65, 2.709, 21.767], [3.096, 5.063, 21.767], [4.541, 7.418, 21.767], [3.177, 0.354, 21.767], [4.623, 2.709, 21.767], [2.986, 11.342, 24.12], [3.068, 6.633, 24.12], [4.514, 8.987, 24.12], [0.013, 11.342, 24.12], [3.15, 1.924, 24.12], [4.596, 4.278, 24.12], [0.095, 6.633, 24.12], [1.541, 8.987, 24.12], [0.177, 1.924, 24.12], [1.622, 4.278, 24.12]]}, "structure_relaxed_by_DFT": {"cell_angstrom": [[5.946, 0.0, 0.0], [-1.691, 11.772, 0.0], [0.0, 0.0, 29.62]], "elements": ["Ta", "Ta", "N", "N", "N", "N", "N", "N", "Ta", "Ta", "Ta", "Ta", "Ta", "Ta", "N", "N", "N", "N", "N", "N", "Ta", "Ta", "Ta", "Ta", "Ta", "Ta", "N", "N", "N", "N", "N", "N", "Ta", "Ta", "Ta", "Ta", "Ta", "Ta", "N", "N", "N", "N", "N", "N", "Ta", "Ta", "Ta", "Ta", "Ta", "Ta", "N", "N", "N", "N", "N", "N", "Ta", "Ta", "Ta", "Ta", "Ag", "Ag", "Ag", "Ag", "Ag", "Ag", "Ag", "Ag", "Ag", "Ag", "Ag", "Ag", "Ag", "Ag", "Ag", "Ag", "Ag", "Ag", "Ag", "Ag", "Ag", "Ag", "Ag", "Ag", "Ag", "Ag", "Ag", "Ag", "Ag", "Ag", "Ag", "Ag", "Ag", "Ag", "Ag", "Ag", "Ag", "Ag", "Ag", "Ag"], "positions_angstrom": [[4.178, 4.462, 6.257], [3.333, 10.348, 6.257], [1.261, 1.68, 6.33], [0.416, 7.566, 6.33], [4.218, 2.735, 5.5], [3.372, 8.621, 5.5], [3.668, 0.062, 6.574], [2.823, 5.948, 6.574], [5.208, 1.657, 6.729], [4.363, 7.543, 6.729], [0.792, 5.702, 6.825], [-0.053, 11.588, 6.825], [2.24, 2.652, 7.735], [1.394, 8.538, 7.735], [5.058, 5.81, 8.11], [4.213, 11.696, 8.11], [4.017, 1.968, 8.535], [3.172, 7.854, 8.535], [1.384, 4.321, 8.486], [0.539, 10.207, 8.486], [5.268, 3.783, 8.735], [4.422, 9.669, 8.735], [3.004, 5.746, 8.731], [2.158, 11.632, 8.731], [0.846, 0.976, 9.685], [0.0, 6.862, 9.685], [3.651, 4.219, 10.111], [2.804, 10.103, 10.114], [2.613, 0.346, 10.447], [1.769, 6.234, 10.451], [-0.021, 2.621, 10.463], [-0.864, 8.507, 10.469], [1.575, 4.078, 10.657], [0.73, 9.964, 10.663], [3.808, 2.13, 10.663], [2.968, 8.017, 10.669], [4.544, 5.234, 11.641], [3.695, 11.121, 11.641], [2.251, 2.594, 12.103], [1.414, 8.484, 12.122], [0.384, 4.561, 12.351], [-0.469, 10.45, 12.364], [4.463, 1.022, 12.353], [3.628, 6.908, 12.365], [0.14, 2.423, 12.597], [-0.692, 8.309, 12.604], [2.374, 0.486, 12.595], [1.548, 6.37, 12.602], [3.181, 3.657, 13.601], [2.336, 9.555, 13.632], [0.729, 0.868, 13.92], [-0.084, 6.739, 13.91], [4.956, 2.971, 14.277], [4.133, 8.844, 14.287], [2.248, 5.319, 14.264], [1.37, 11.223, 14.254], [0.15, 4.736, 14.464], [-0.732, 10.648, 14.485], [4.65, 0.81, 14.463], [3.854, 6.677, 14.481], [3.085, 10.998, 16.88], [2.983, 6.338, 17.095], [4.509, 8.649, 16.785], [0.141, 10.933, 17.114], [3.179, 1.595, 16.886], [4.563, 3.982, 16.825], [0.039, 6.298, 16.953], [1.519, 8.615, 16.384], [0.264, 1.573, 16.895], [1.623, 3.941, 16.856], [1.589, 10.427, 19.363], [1.559, 5.723, 19.366], [3.045, 8.097, 19.259], [4.493, 10.424, 19.343], [1.704, 1.015, 19.328], [3.126, 3.388, 19.269], [4.572, 5.73, 19.36], [0.096, 8.11, 19.186], [4.664, 1.021, 19.278], [0.146, 3.36, 19.26], [0.039, 9.821, 21.687], [0.12, 5.112, 21.687], [1.566, 7.466, 21.687], [3.012, 9.821, 21.687], [0.202, 0.403, 21.687], [1.648, 2.758, 21.687], [3.094, 5.112, 21.687], [4.539, 7.466, 21.687], [3.176, 0.403, 21.687], [4.621, 2.758, 21.687], [2.985, 11.39, 24.04], [3.066, 6.682, 24.04], [4.512, 9.036, 24.04], [0.011, 11.39, 24.04], [3.148, 1.973, 24.04], [4.594, 4.327, 24.04], [0.093, 6.682, 24.04], [1.539, 9.036, 24.04], [0.175, 1.973, 24.04], [1.621, 4.327, 24.04]]}, "run_times": ["search of a film's placings with PET-MAD (100 atoms): 58 s on 16 vCPUs (Intel Xeon).", "r²SCAN+rVV10 relaxation of a slab, 5 runs (40 to 100 atoms): 39 to 289 s each on 16 vCPUs (AMD EPYC, Intel Xeon)."]}